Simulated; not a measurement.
{"formula": "CaNbF6", "space_group": "C2/m", "property": "a calculation that gave no result", "of": {"calculation": "magnetocrystalline anisotropy", "settings": {"functional": "r2SCAN", "self-consistent": false}}, "method": {"name": "magnetocrystalline anisotropy, for the crystal as relaxed in r²SCAN", "program": "dft"}, "notes": ["The remaining notes are on the crystal's structure and ground state.", "r²SCAN can choose the wrong magnetic order, or give one to a crystal that really has none."], "caution": "The crystal's structure or ground state is in some doubt; see the notes after the results.", "structure": {"cell": {"a": 10.017, "b": 6.092, "c": 5.872, "beta": 122.55}, "sites": [["Ca", "2a", 0, 0, 0], ["Nb", "2d", 0, 0.5, 0.5], ["F", "4i", 0.2665, 0, 0.2531], ["F", "8j", 0.0006, 0.2624, 0.7312]], "relaxed_in": "r²SCAN", "starting_structure": "a calculated one, made by putting other elements into a structure from the Materials Project or the Crystallography Open Database and relaxing it with the learned potential PET-OMat"}, "ground_state": {"method": "r²SCAN", "program": "dft", "energy_above_hull_meV_per_atom": 28, "magnetic_order": "ferromagnetic", "kind_of_order_is_decided_in_this_method": false}, "notes_on_the_results": {"notes": ["The anisotropy is not settled, since second variation couldn't be solved, and self-consistent runs alone aren't made for an order of so low a symmetry. The finest k-mesh has 30 points, with a smearing of 0.05 eV.", "The remaining notes are on the crystal's structure and ground state.", "The crystal's structure is within 0.1 Å of space group R-3m.", "The crystal's relaxation began in space group Fm-3m with 8 atoms in the primitive cell, and didn't keep that symmetry.", "The magnetic order is undecided, since the lowest states are too close to rank with confidence.", "The gap depends on the order: in r²SCAN and on the same k-points, another state, with opposed spins and no net moment, has a gap that is 0.07 eV wider.", "Without a U, the gap in r²SCAN of a compound with moments on an open d shell can be several times too narrow."]}, "run_times": {"this_calculation": ["r²SCAN single point with force-theorem magnetic anisotropy, stopped by an error (32 atoms, 30 k-points, spin-polarised): 1.9 min on 16 vCPUs (AMD EPYC).", "r²SCAN single point (32 atoms, 30 k-points, spin-polarised): 29 s on 16 vCPUs (AMD EPYC).", "pymatgen, Ewald sums of magnetic dipoles: 2 s on 4 vCPUs (Intel Xeon).", "Together these used 39 vCPU-minutes."]}}